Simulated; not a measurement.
{"formula": "Mg4Pt2AlGe", "space_group": "P-6m2", "property": "Bader charges", "method": {"name": "r²SCAN, with Bader's analysis of the density", "program": "our DFT code", "known_error": "In our tests on over 100 crystals, our DFT code's and VASP's mean charges of an element differed by 0.01 e in the median, and by about 0.3 e at most, in perchlorates, where our DFT code's match a calculation with all the electrons."}, "notes": ["Sites are numbered by element in the order of the structure's list, and are given only where an element's atoms differ by 0.05 e or more.", "A Bader charge is not an oxidation state: in a salt it's usually smaller, and in an alloy it also counts how the atoms share the space.", "Our own script averages the atoms' charges, and gives any maximum of the density on a bond between two like atoms of a non-metal or metalloid to those atoms.", "Electrons between the atoms, as in an electride, count as an atom's unless the density has a maximum there.", "The values leave out spin–orbit coupling."], "values": {"mean_charges_e": {"Mg": 1.55, "Pt": -3.7, "Al": 1.51, "Ge": -0.32}, "charges_of_unlike_sites_e": {"Pt1": -4.75, "Pt2": -2.66}, "mean_basin_volumes_Å3": {"Mg": 6.4, "Pt": 41.4, "Al": 10.6, "Ge": 22.1}}, "structure": {"cell": {"a": 4.365, "c": 8.551}, "sites": [["Mg", "2g", 0, 0, 0.3293], ["Mg", "2h", "1/3", "2/3", 0.1644], ["Pt", "1a", 0, 0, 0], ["Pt", "1d", "1/3", "2/3", 0.5], ["Al", "1e", "2/3", "1/3", 0], ["Ge", "1f", "2/3", "1/3", 0.5]], "relaxed_in": "r²SCAN", "starting_structure": "a calculated one from the Open Quantum Materials Database"}, "ground_state": {"method": "r²SCAN", "program": "our DFT code", "energy_above_hull_meV_per_atom": 14, "magnetic_order": "none"}, "run_times": {"this_property": ["Our DFT code, r²SCAN single point with Bader charges (8 atoms, 726 k-points): 27 s on 4 vCPUs (AMD EPYC)."]}}